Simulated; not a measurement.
{"conductor": "MoSi2 (C11b)", "space_group": "I4/mmm (139)", "shape": "a free-standing wire along [110]", "atoms_in_the_bare_cut's_repeat": "Mo36Si70", "nominal_diameter_nm_at_r²SCAN's_lattice": 2.0, "series": ["The wires of MoSi2 (C11b) along [110]"], "about": "The ballistic conductance counts the channels that are open along the current, with the atoms at rest. It's the most that this perfect periodic structure could pass, with ideal contacts, and isn't a resistivity: a real line conducts far less once it's longer than a mean free path, and roughness can scatter its surface's states most.", "method": "Plane-wave PAW DFT in VASP, in r²SCAN, PBEsol and RPBE, at 450 eV, with the datasets Si and Mo_pv, about 11 Å of vacuum and no dipole correction. The structure is r²SCAN's, and in PBEsol and RPBE it's scaled evenly to that method's own bulk volume, without being relaxed again. The self-consistent run, which gives the work function, has a Gaussian smearing of 0.06 eV, and k-points that span 60 Å or more. In its fixed potential we took the bands and their slopes at 18 k-points in r²SCAN. Our own script then continued each level linearly across its cell of that mesh, found the chemical potential at 300 K, and averaged the number of open channels over the electrons' energies. The bulk's values are calculated likewise, along the same direction. The nominal diameter and cross-section are those of a cylinder that holds the conductor's atoms at the bulk's mean volume for an atom. The excess energy is at 0 K, over as much of the bulk crystal as its atoms make, with the rest as Mo metal. That is a lower bound, as the conductor may form a richer compound before it can stand beside that element. 1 fΩ m² is 10⁻¹⁵ Ω m², and one quantum is 77.5 µS.", "structure_found_by": "Of the round cuts of about this diameter through the crystal, we took the one that breaks the fewest bonds for its girth and keeps near the formula, by a count of bonds and not by DFT. It keeps r²SCAN's bulk lattice along its axis, in the shortest repeat. PBEsol relaxed all its atoms, both as cut and from a shaken start with no symmetry. The shaken one ended no lower, to within 24 meV, so r²SCAN then relaxed the other. Longer repeats and other packings weren't searched, so it needn't be the lowest form, and a real wire might reconstruct or break up. r²SCAN's relaxation has 0.1 eV of smearing, and k-points that span 40 Å or more. With those it also tried a start with parallel moments and one with mixed signs. The cell is 0.008 eV lower with moments, so it was relaxed again with them, and the other methods start from those. Each method's final run also started from larger moments, whose state is taken, with no further relaxation, if it's over 3 meV lower. Another magnetic order may be lower still.", "tests": "Our sums gave free electrons' exact conductance within 1% in one, two and three dimensions, but they can miscount at a node or a small gap, usually upwards, unless the mesh there is very fine. Several metals' bulk conductances are within about 1% of those that a second code, our DFT code, gave by another method, and CoSi's and CuAl2's within 3%. A finer mesh moved most tested bulks' by at most about 1%. In six wires, of Cu, Ru, Mo, NiAl, CoSi and NbAs, a cutoff of 600 eV, 5 Å more vacuum or denser k-points in the self-consistent run moved r²SCAN's conductance by at most 1.3%, its excess energy by 0.2% and its work function by 0.09 eV (2%). Two other settings matter more. ", "lab_check": "The conductance hasn't been checked against measurements. The work functions missed our check, on 24 clean faces of ten elements, in films of 1.5 nm or more, against Derry, Kern and Worth's recommended values (as arXiv:1902.07811 quotes them). On average r²SCAN's were 0.28 eV (5.9%) off, PBEsol's 0.20 eV (4.2%) and RPBE's 0.41 eV (8.7%), mostly too low, where our mark was 5%. Their changes between faces were 38 to 43% off, against a mark of 35%, though about 89% had the right sign.", "doubts": ["Some of these results are doubtful; see the notes after them."], "results": {"r²SCAN": {"ballistic_conductance_along": {"[110]": {"in_quanta_of_2e2_over_h": 8.32, "per_area_of_the_cross_section_per_fOhm_m2": 0.206, "the_bulk's_per_fOhm_m2": 0.113, "over_the_bulk's": 1.83, "percent_in_the_up_spin": 54, "conductivity_over_the_bulk's_if_all_states_had_one_lifetime": 1.04}}, "density_of_states_at_the_chemical_potential_per_eV_and_atom_of_the_conductor": 0.241, "the_bulk's_density_of_states": 0.0679, "work_function_eV": 4.36, "excess_energy_eV_per_atom": 0.409, "excess_energy_per_nominal_surface_J_m2": 2.45, "moments_in_the_atoms'_spheres_muB": {"least": -0.01, "most": 0.23, "sum": 1.02}}, "PBEsol": {"lengths_scaled_by": 0.9975, "ballistic_conductance_along": {"[110]": {"in_quanta_of_2e2_over_h": 9.16, "per_area_of_the_cross_section_per_fOhm_m2": 0.228, "the_bulk's_per_fOhm_m2": 0.122, "over_the_bulk's": 1.87, "conductivity_over_the_bulk's_if_all_states_had_one_lifetime": 0.871}}, "density_of_states_at_the_chemical_potential_per_eV_and_atom_of_the_conductor": 0.414, "the_bulk's_density_of_states": 0.0801, "work_function_eV": 4.37, "excess_energy_eV_per_atom": 0.441, "excess_energy_per_nominal_surface_J_m2": 2.65, "moments_in_the_atoms'_spheres_muB": "none"}, "RPBE": {"lengths_scaled_by": 1.0085, "ballistic_conductance_along": {"[110]": {"in_quanta_of_2e2_over_h": 8.85, "per_area_of_the_cross_section_per_fOhm_m2": 0.215, "the_bulk's_per_fOhm_m2": 0.116, "over_the_bulk's": 1.86, "percent_in_the_up_spin": 52, "conductivity_over_the_bulk's_if_all_states_had_one_lifetime": 0.932}}, "density_of_states_at_the_chemical_potential_per_eV_and_atom_of_the_conductor": 0.367, "the_bulk's_density_of_states": 0.0802, "work_function_eV": 4.22, "excess_energy_eV_per_atom": 0.364, "excess_energy_per_nominal_surface_J_m2": 2.14, "moments_in_the_atoms'_spheres_muB": {"least": -0.01, "most": 0.15, "sum": 0.54}}}, "agreement_on_the_conductance_per_area": {"[110]": {"range_across_methods_as_percent_of_their_mean": 10, "it_is": "above the bulk's in every method"}}, "inside_the_wire": {"about": "In r²SCAN. The shares of the conductance along [110] weigh each state by its projections on the atoms' spheres, which favour d orbitals.", "a_bond_joins_atoms_of_the_ideal_cut_within_A": 3.13, "percent_of_the_bulk's_bonds_lost": 13, "mean_change_in_a_bond's_length_percent": -0.7, "widest_distance_across_between_nuclei_A": 19.5, "percent_of_atoms_that_lost_a_bond": 43, "percent_of_the_conductance_on_those": 77}, "structure_in_r²SCAN": {"repeat_A": [[4.5302, 0.0, 0.0]], "currents'_directions": {"[110]": [1.0, 0.0, 0.0]}, "atoms_A": [["Mo", 0.0, 8.973, 13.479], ["Mo", 2.265, 6.727, 13.479], ["Si", 2.265, 8.977, 14.773], ["Si", 0.0, 6.723, 14.773], ["Si", 0.0, 6.726, 12.181], ["Si", 2.265, 8.975, 12.181], ["Si", 0.0, 8.971, 16.111], ["Si", 2.265, 6.729, 16.111], ["Si", 2.265, 6.725, 10.845], ["Si", 0.0, 8.975, 10.845], ["Mo", 2.265, 11.22, 13.478], ["Mo", 0.0, 4.48, 13.478], ["Si", 0.0, 11.225, 14.768], ["Si", 2.265, 4.475, 14.768], ["Mo", 2.265, 8.975, 17.398], ["Mo", 0.0, 6.725, 17.398], ["Si", 0.0, 11.22, 12.178], ["Si", 2.265, 4.481, 12.178], ["Si", 2.265, 11.227, 16.095], ["Si", 0.0, 4.473, 16.095], ["Mo", 2.265, 8.973, 9.557], ["Mo", 0.0, 6.727, 9.557], ["Si", 0.0, 4.475, 10.855], ["Si", 2.265, 11.225, 10.855], ["Mo", 0.0, 11.223, 17.385], ["Mo", 2.265, 4.477, 17.385], ["Si", 0.0, 8.969, 18.719], ["Si", 2.265, 6.731, 18.719], ["Mo", 2.265, 4.49, 9.561], ["Mo", 0.0, 11.211, 9.561], ["Si", 0.0, 8.973, 8.235], ["Si", 2.265, 6.727, 8.235], ["Mo", 2.265, 2.232, 13.473], ["Mo", 0.0, 13.468, 13.474], ["Si", 0.0, 2.195, 14.749], ["Si", 2.265, 13.505, 14.749], ["Si", 0.0, 2.208, 12.179], ["Si", 2.265, 13.492, 12.179], ["Si", 2.265, 11.25, 18.702], ["Si", 0.0, 4.45, 18.702], ["Si", 0.0, 13.499, 16.086], ["Si", 2.265, 2.201, 16.086], ["Si", 2.265, 9.008, 20.021], ["Si", 0.0, 6.691, 20.021], ["Si", 0.0, 13.476, 10.838], ["Si", 2.265, 2.224, 10.838], ["Si", 0.0, 4.447, 8.25], ["Si", 2.265, 11.253, 8.25], ["Mo", 2.265, 13.477, 17.361], ["Mo", 0.0, 2.223, 17.361], ["Si", 2.265, 8.998, 6.949], ["Si", 0.0, 6.702, 6.949], ["Mo", 0.0, 2.247, 9.6], ["Mo", 2.265, 13.453, 9.6], ["Si", 0.0, 11.242, 19.962], ["Si", 2.265, 4.457, 19.962], ["Si", 0.0, 13.499, 18.653], ["Si", 2.265, 2.201, 18.652], ["Mo", 0.0, 8.981, 21.301], ["Mo", 2.265, 6.719, 21.301], ["Si", 2.265, 4.424, 6.98], ["Si", 0.0, 11.276, 6.98], ["Si", 2.265, 2.113, 8.239], ["Si", 0.0, 13.588, 8.24], ["Mo", 0.0, 0.032, 13.46], ["Mo", 2.265, 15.668, 13.46], ["Si", 0.0, 15.701, 14.736], ["Si", 2.265, -0.001, 14.735], ["Si", 0.0, 15.69, 12.136], ["Si", 2.265, 0.01, 12.135], ["Mo", 0.0, 8.996, 5.658], ["Mo", 2.265, 6.704, 5.658], ["Mo", 2.265, 11.254, 21.242], ["Mo", 0.0, 4.445, 21.242], ["Si", 0.0, -0.037, 16.082], ["Si", 2.265, 15.737, 16.082], ["Si", 2.265, 13.542, 20.032], ["Si", 0.0, 2.158, 20.031], ["Si", 0.0, -0.007, 10.884], ["Si", 2.265, 15.707, 10.884], ["Mo", 0.0, 15.672, 17.358], ["Mo", 2.265, 0.028, 17.358], ["Mo", 2.265, 11.223, 5.695], ["Mo", 0.0, 4.477, 5.695], ["Si", 2.265, 9.029, 22.5], ["Si", 0.0, 6.67, 22.5], ["Si", 0.0, 2.238, 6.947], ["Si", 2.265, 13.463, 6.947], ["Mo", 0.0, 15.645, 9.551], ["Mo", 2.265, 0.055, 9.551], ["Si", 2.265, 15.717, 18.578], ["Si", 0.0, -0.017, 18.578], ["Mo", 0.0, 13.477, 21.158], ["Mo", 2.265, 2.223, 21.157], ["Si", 0.0, 11.35, 22.413], ["Si", 2.265, 4.35, 22.413], ["Si", 2.265, 9.003, 4.485], ["Si", 0.0, 6.698, 4.485], ["Si", 2.265, 15.883, 8.505], ["Si", 0.0, -0.183, 8.504], ["Mo", 2.265, 2.253, 5.801], ["Mo", 0.0, 13.447, 5.801], ["Si", 2.265, 4.29, 4.504], ["Si", 0.0, 11.41, 4.504], ["Si", 0.0, 15.618, 19.933], ["Si", 2.265, 0.082, 19.933]], "their_moments_muB": [0.0, 0.0, 0.0, 0.0, 0.0, 0.0, 0.0, 0.0, 0.0, 0.0, 0.0, 0.0, 0.0, 0.0, 0.0, 0.0, 0.0, 0.0, 0.0, 0.0, 0.01, 0.01, 0.0, 0.0, 0.0, 0.0, 0.0, 0.0, 0.01, 0.01, 0.0, 0.0, 0.0, 0.0, 0.0, 0.0, 0.0, 0.0, 0.0, 0.0, 0.0, 0.0, 0.0, 0.0, 0.0, 0.0, 0.0, 0.0, 0.0, 0.0, 0.0, 0.0, 0.02, 0.02, 0.0, 0.0, 0.0, 0.0, 0.0, 0.0, 0.0, 0.0, 0.0, 0.0, 0.0, 0.0, 0.0, 0.0, 0.0, 0.0, 0.05, 0.05, 0.0, 0.0, 0.0, 0.0, 0.0, 0.0, 0.0, 0.0, 0.0, 0.0, 0.12, 0.12, 0.0, 0.0, -0.01, -0.01, 0.04, 0.04, 0.0, 0.0, 0.0, 0.0, 0.0, 0.0, 0.04, 0.04, 0.0, 0.0, 0.23, 0.22, 0.0, 0.0, 0.0, 0.0]}, "notes_on_the_results": {"doubts": ["It has moments in r²SCAN, unlike the bulk in these runs. r²SCAN tends to overestimate a metal's moments, so they may be too large or spurious.", "The methods differ by over half on the largest moment, which is part of their spread.", "Its moments gain only 8 meV, on few k-points, and weren't checked on denser ones, which removed some such gains in other wires."]}, "run_times": ["r²SCAN relaxation of a bulk crystal, in VASP, 4 runs (1 to 3 atoms): 13 to 120 s each on 16 vCPUs (AMD EPYC).", "r²SCAN bands of a bulk crystal, in VASP (3 atoms): 1,870 s on 32 vCPUs (AMD EPYC).", "PBEsol relaxation of a bulk crystal, in VASP, 4 runs (1 to 3 atoms): 6 to 82 s each on 16 vCPUs (AMD EPYC).", "PBEsol bands of a bulk crystal, in VASP (3 atoms): 636 s on 32 vCPUs (AMD EPYC).", "RPBE relaxation of a bulk crystal, in VASP, 4 runs (1 to 3 atoms): 9 to 88 s each on 16 vCPUs (AMD EPYC).", "RPBE bands of a bulk crystal, in VASP (3 atoms): 575 s on 32 vCPUs (AMD EPYC).", "PBEsol relaxation of a wire, in VASP, 2 runs (106 atoms): 11,458 to 22,560 s each on 32 vCPUs (AMD EPYC, Intel Xeon).", "r²SCAN relaxation of a wire, in VASP, 2 runs (106 atoms): 16,013 to 16,105 s each on 32 vCPUs (AMD EPYC, Intel Xeon).", "r²SCAN single point of a wire, in VASP, 3 runs (106 atoms): 11,449 to 25,972 s each on 32 vCPUs (AMD EPYC, Intel Xeon).", "r²SCAN bands of a wire, in VASP (106 atoms): 28,580 s on 32 vCPUs (AMD EPYC).", "r²SCAN single point of a bulk crystal, in VASP, 2 runs (1 to 3 atoms): 17 to 196 s each on 16 vCPUs (AMD EPYC, Intel Xeon).", "PBEsol bands of a wire, in VASP (106 atoms): 18,015 s on 32 vCPUs (AMD EPYC).", "PBEsol single point of a wire, in VASP (106 atoms): 7,023 s on 32 vCPUs (AMD EPYC).", "PBEsol single point of a bulk crystal, in VASP, 2 runs (1 to 3 atoms): 12 to 104 s each on 16 vCPUs (AMD EPYC, Intel Xeon).", "RPBE bands of a wire, in VASP (106 atoms): 18,449 s on 32 vCPUs (AMD EPYC).", "RPBE single point of a wire, in VASP (106 atoms): 12,334 s on 32 vCPUs (Intel Xeon).", "RPBE single point of a bulk crystal, in VASP, 2 runs (1 to 3 atoms): 9 to 334 s each on 16 vCPUs (AMD EPYC)."]}